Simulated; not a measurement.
{"formula": "C13H14N6O3", "space_group": "P-1", "property": "orbital make-up of the electronic states", "method": {"name": "r²SCAN+rVV10, with Löwdin's projections of the states", "program": "our DFT code", "known_error": "In our tests on 61 crystals, our DFT code and VASP agreed within 0.05 eV on a centre and 1 point on a share nine times in ten, but another choice of orbitals often changes a share by 10 to 60% of itself, and typically moves a centre by 0.1 eV, or by 0.3 for an early metal's d and 0.7 for a metal's p."}, "notes": ["Our DFT code projects the states on free atoms' orbitals, made orthogonal by Löwdin's method, and our own script averages over energy, so counts and shares are approximate.", "A shell's centre is the mean energy of the middle 80% of its filled states, over all its element's atoms, and its marks are the means around their 10% and 90% points. Its count includes its share of the bonds, so a formally empty shell has one too.", "Energies are from the valence-band top, and states are counted down to −12 eV. A shell may have gaps between its marks, so its centre is a mean and needn't be a level. Weight in a distant band can pull a mark far out, and the centre too.", "The shares of the highest filled and the lowest empty state are means over any states that are degenerate with them. Those within 0.3 eV can differ, since a flatter band nearby can outweigh that state.", "The rest of the states lies in shells that aren't named, such as most elements' outer s, or in no orbital, as between the atoms.", "The remaining notes are on the crystal's structure and ground state.", "In a crystal of molecules, the gap in r²SCAN+rVV10 was typically 35 to 45% narrower than by G₀W₀ in our tests."], "caution": "Some of these results are doubtful; see the notes after them.", "structure": {"cell": {"a": 8.251, "b": 9.223, "c": 10.498, "alpha": 104.24, "beta": 91.92, "gamma": 110.88}, "sites": [["C", "2i", 0.0038, 0.2417, 0.4032], ["C", "2i", 0.1765, 0.217, 0.3734], ["C", "2i", 0.2001, 0.4918, 0.264], ["C", "2i", 0.2119, 0.6213, 0.2154], ["C", "2i", 0.2103, 0.2144, 0.2273], ["C", "2i", 0.2228, 0.357, 0.1828], ["C", "2i", 0.2457, 0.6182, 0.0861], ["C", "2i", 0.2577, 0.3551, 0.0528], ["C", "2i", 0.2692, 0.485, 0.0048], ["C", "2i", 0.2812, 0.6831, 0.7223], ["C", "2i", 0.2961, 0.8485, 0.7127], ["C", "2i", 0.3815, 0.9786, 0.8413], ["C", "2i", 0.3863, 0.8946, 0.5972], ["H", "2i", 0.1749, 0.499, 0.3655], ["H", "2i", 0.1948, 0.7247, 0.2794], ["H", "2i", 0.2091, 0.6534, 0.8037], ["H", "2i", 0.2143, 0.5895, 0.6309], ["H", "2i", 0.2533, 0.7199, 0.0489], ["H", "2i", 0.2739, 0.2499, 0.9906], ["H", "2i", 0.2953, 0.4813, 0.904], ["H", "2i", 0.305, 0.955, 0.9219], ["H", "2i", 0.3368, 0.7978, 0.5053], ["H", "2i", 0.3706, 1.0024, 0.583], ["H", "2i", 0.3937, 0.0967, 0.8303], ["H", "2i", 0.4125, 0.6841, 0.7418], ["H", "2i", 0.5121, 0.9812, 0.8662], ["H", "2i", 0.526, 0.9227, 0.621], ["O", "2i", 0.0132, 0.6765, 0.4931], ["O", "2i", 0.1141, 0.8477, 0.7012], ["O", "2i", 0.2261, 0.0954, 0.1575], ["N", "2i", 0.0485, 0.1772, 0.7426], ["N", "2i", 0.0486, 0.9418, 0.3214], ["N", "2i", 0.1582, 0.0625, 0.4004], ["N", "2i", 0.3297, 0.3439, 0.4557], ["N", "2i", 0.352, 0.3412, 0.5719], ["N", "2i", 0.3943, 0.3538, 0.6788]], "relaxed_in": "r²SCAN+rVV10", "starting_structure": "a measured one from the Crystallography Open Database"}, "values": {"filled_shells": {"C 2p": {"electrons_per_atom": 2.8, "centre_eV": -4.53, "lower_mark_eV": -9.4, "upper_mark_eV": -1.1}, "H 1s": {"electrons_per_atom": 0.7, "centre_eV": -4.87, "lower_mark_eV": -10.6, "upper_mark_eV": -2.5}, "O 2p": {"electrons_per_atom": 4.5, "centre_eV": -3.75, "lower_mark_eV": -7.8, "upper_mark_eV": -0.7}, "N 2p": {"electrons_per_atom": 3.0, "centre_eV": -4.93, "lower_mark_eV": -8.5, "upper_mark_eV": -0.8}}, "shares_within_0.3_eV_of_the_valence_band_top_percent": {"O 2p": 34, "N 2p": 33, "C 2p": 28, "H 1s": 1, "the rest": 4}, "shares_within_0.3_eV_of_the_conduction_band_bottom_percent": {"C 2p": 68, "O 2p": 22, "N 2p": 5, "the rest": 5}, "shares_of_the_highest_filled_state_percent": {"N 2p": 38, "O 2p": 31, "C 2p": 26, "H 1s": 1, "the rest": 4}, "shares_of_the_lowest_empty_state_percent": {"C 2p": 65, "O 2p": 21, "N 2p": 8, "the rest": 6}}, "ground_state": {"method": "r²SCAN+rVV10", "program": "our DFT code", "energy_above_hull_meV_per_atom": 344, "magnetic_order": "none"}, "notes_on_the_results": {"notes": ["What a shell has below the lowest energy that is counted, as in the 2s bands of N, O and F, is left out, so its count can be short. That limit may run through a band here, so the marks and centres of H 1s may depend on it.", "The remaining notes are on the crystal's structure and ground state.", "Its volume ends 6% smaller than in the measured structure from which it began. The calculation leaves out thermal and zero-point expansion."]}, "run_times": {"this_property": ["Our DFT code, r²SCAN+rVV10 single point with density of states (72 atoms, 36 k-points, 336-point k-mesh for the density of states): 2.9 min on 16 vCPUs (AMD EPYC)."]}}